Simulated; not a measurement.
{"formula": "Mo2AsS2", "space_group": "P2_1/m", "property": "orbital make-up of the electronic states", "method": {"name": "r²SCAN, with Löwdin's projections of the states", "program": "our DFT code", "known_error": "In our tests on 61 crystals, our DFT code and VASP agreed within 0.05 eV on a centre and 1 point on a share nine times in ten, but another choice of orbitals often changes a share by 10 to 60% of itself, and typically moves a centre by 0.1 eV, or by 0.3 for an early metal's d and 0.7 for a metal's p."}, "notes": ["Our DFT code projects the states on free atoms' orbitals, made orthogonal by Löwdin's method, and our own script averages over energy, so counts and shares are approximate.", "A shell's centre is the mean energy of the middle 80% of its filled states, over all its element's atoms, and its marks are the means around their 10% and 90% points. Its count includes its share of the bonds, so a formally empty shell has one too.", "Energies are from the Fermi level, and states are counted down to −17 eV. A shell may have gaps between its marks, so its centre is a mean and needn't be a level. Weight in a distant band can pull a mark far out, and the centre too.", "Densities of states are of both spins, and are converged to about 5%, except beside narrow peaks and in dips. Those at the Fermi level are averaged over about 0.1 eV, so beside a steep edge they take in its tail.", "The rest of the states lies in shells that aren't named, such as most elements' outer s, or in no orbital, as between the atoms. Most metals' empty p shells aren't projected on, so their neighbours' counts and shares take in part of that weight."], "structure": {"cell": {"a": 6.323, "b": 3.201, "c": 8.761, "beta": 103.33}, "sites": [["Mo", "2e", 0.1084, 0.25, 0.1228], ["Mo", "2e", 0.3237, 0.25, 0.5139], ["As", "2e", 0.9857, 0.25, 0.6539], ["S", "2e", 0.4974, 0.25, 0.3021], ["S", "2e", 0.7337, 0.25, 0.0168]], "relaxed_in": "r²SCAN", "starting_structure": "a calculated one from the Alexandria database"}, "values": {"filled_shells": {"Mo 4d": {"electrons_per_atom": 5.2, "centre_eV": -3.3, "lower_mark_eV": -7.9, "upper_mark_eV": -0.9}, "As 4s": {"electrons_per_atom": 1.6, "centre_eV": -11.26, "lower_mark_eV": -12.5, "upper_mark_eV": -7.3}, "As 4p": {"electrons_per_atom": 3.5, "centre_eV": -3.35, "lower_mark_eV": -6.2, "upper_mark_eV": -1.2}, "S 3p": {"electrons_per_atom": 4.2, "centre_eV": -4.58, "lower_mark_eV": -6.5, "upper_mark_eV": -1.9}}, "states_at_the_fermi_level_per_eV_per_atom": 0.32, "mean_states_per_eV_per_atom_in_ranges_from_the_fermi_level": {"−1.5 to 0 eV": 0.43, "−0.3 to 0 eV": 0.35, "0 to 0.3 eV": 0.31, "0 to 1.5 eV": 0.45}, "shares_at_the_fermi_level_percent": {"Mo 4d": 68, "As 4p": 14, "S 3p": 13, "the rest": 4}, "states_at_the_fermi_level_per_eV_per_atom_of_its_element": {"Mo 4d": 0.55, "As 4s": 0.007, "As 4p": 0.22, "S 3p": 0.1}}, "ground_state": {"method": "r²SCAN", "program": "our DFT code", "energy_above_hull_meV_per_atom": 42, "magnetic_order": "none"}, "notes_on_the_results": {"notes": ["Within 1.5 eV of the Fermi level the density of states, per eV and atom and averaged over about 0.1 eV, is highest (0.92) at +1.45 eV. Within 1.5 eV of the Fermi level it is lowest (0.29) at +0.15 eV."]}, "run_times": {"this_property": ["Our DFT code, r²SCAN single point with density of states (10 atoms, 264 k-points, 1,760-point k-mesh for the density of states): 29 s on 16 vCPUs (AMD EPYC)."]}}